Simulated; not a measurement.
{"formula": "TlPdTc2O8", "space_group": "P-1", "property": "band gap", "method": {"name": "HSE06, without phonons or spin–orbit coupling", "program": "dft", "known_error": "In our one test on a magnet of a 4d or 5d metal HSE06's gap was about 2 eV wider than the measured one, and in 44 magnetic insulators of 3d metals it missed by 0.7 eV on average."}, "notes": ["Whether the gap is direct is judged in the zone of the magnetic cell, which is twice as large as the crystal's primitive cell and folds its bands.", "Spin–orbit coupling, which is left out, may narrow this gap.", "In our tests on 202 insulators with thallium, it took 0.15 eV off the gap in the median, and up to 1.0.", "The remaining notes are on the crystal's structure and ground state.", "r²SCAN can choose the wrong magnetic order, or give one to a crystal that really has none."], "caution": "Some of these results are doubtful; see the notes after them.", "values": {"band_gap_eV": 1.38, "gap_type": "indirect, but nearly direct", "least_direct_gap_eV": 1.4, "band_gap_with_spin_orbit_eV": null, "sizes_of_the_largest_moments_within_atomic_spheres_μB": {"Pd": 0.52}}, "structure": {"cell": {"a": 4.923, "b": 5.02, "c": 8.682, "alpha": 87.54, "beta": 79.24, "gamma": 73.13}, "sites": [["Tl", "1a", 0, 0, 0], ["Pd", "1b", 0, 0, 0.5], ["Tc", "2i", 0.3791, 0.4299, 0.2716], ["O", "2i", 0.1529, 0.7734, 0.2898], ["O", "2i", 0.2708, 0.5757, 0.7333], ["O", "2i", 0.2865, 0.2262, 0.4277], ["O", "2i", 0.3683, 0.2856, 0.0976]], "relaxed_in": "r²SCAN", "starting_structure": "a calculated one from the Alexandria database"}, "ground_state": {"method": "r²SCAN", "program": "dft", "energy_above_hull_meV_per_atom": 42, "band_gap_eV": 0.6, "band_gap_with_spin_orbit_eV": 0.58, "magnetic_order": "antiferromagnetic"}, "notes_on_the_results": {"notes": ["HSE06 can hold up moments and open a false gap in a compound of a 4d or 5d metal that is really a metal, as many ruthenates and molybdates are.", "HSE06 with spin–orbit coupling isn't set up here for magnets. The change that the coupling makes in r²SCAN would leave a gap of 1.36 eV, but what it does to this partly filled shell there needn't hold in HSE06.", "The remaining notes are on the crystal's structure and ground state.", "The crystal's relaxation began in space group C2/m with 12 atoms in the primitive cell, and didn't keep that symmetry."]}, "run_times": {"this_property": ["HSE06 single point with band energies (24 atoms, 24 k-points, bands at 7 k-points, spin-polarised): 1.8 min on 16 vCPUs (Intel Xeon).", "PBEsol+U single point (24 atoms, 8 k-points, spin-polarised): 21 s on 4 vCPUs (Intel Xeon).", "PBEsol+U single point (24 atoms, 8 k-points, spin-polarised): 4 s on 16 vCPUs (Intel Xeon).", "PBEsol+U search for the lowest filling of the orbitals (24 atoms, 8 k-points, spin-polarised, light settings): 39 s on 4 vCPUs (Intel Xeon).", "HSE06 single point with band energies (24 atoms, 24 k-points, bands at 7 k-points, spin-polarised): 12 min on 16 vCPUs (Intel Xeon).", "Together these used 3.8 vCPU-hours."]}}